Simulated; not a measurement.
{"formula": "NiSO4·H2O", "space_group": "C2/c", "property": "Bader charges", "method": {"name": "r²SCAN+U (U = 2.4 eV on Ni), with Bader's analysis of the density", "program": "our DFT code", "known_error": "In our tests on over 100 crystals, our DFT code's and VASP's mean charges of an element differed by 0.01 e in the median, and by about 0.3 e at most, in perchlorates, where our DFT code's match a calculation with all the electrons."}, "notes": ["Sites are numbered by element in the order of the structure's list, and are given only where an element's atoms differ by 0.05 e or more.", "A Bader charge is not an oxidation state: in a salt it's usually smaller, and in an alloy it also counts how the atoms share the space.", "Our own script averages the atoms' charges, and gives any maximum of the density on a bond between two like atoms of a non-metal or metalloid to those atoms.", "The remaining notes are on the crystal's structure and ground state.", "In our tests on oxides of divalent Mn or Ni, the gap in r²SCAN with a U was mostly too narrow, by up to 1.8 eV.", "r²SCAN+U can choose the wrong magnetic order, or give one to a crystal that really has none."], "values": {"mean_charges_e": {"Ni": 1.44, "H": 0.66, "S": 4.1, "O": -1.37}, "charges_of_unlike_sites_e": {"O1": -1.24, "O2": -1.41, "O3": -1.4}, "mean_basin_volumes_Å3": {"Ni": 8.8, "H": 1.5, "S": 3.4, "O": 14.1}}, "structure": {"cell": {"a": 6.762, "b": 7.693, "c": 7.409, "beta": 116.82}, "sites": [["Ni", "4c", 0.25, 0.25, 0], ["H", "8f", 0.0871, 0.0454, 0.7038], ["S", "4e", 0, 0.4107, 0.25], ["O", "4e", 0, 0.8793, 0.25], ["O", "8f", 0.0162, 0.302, 0.0943], ["O", "8f", 0.2009, 0.4767, 0.8425]], "relaxed_in": "r²SCAN+U (U = 2.4 eV on Ni)", "starting_structure": "a measured one from the Crystallography Open Database"}, "ground_state": {"method": "r²SCAN+U", "program": "our DFT code", "energy_above_hull_meV_per_atom": 0, "magnetic_order": "antiferromagnetic"}, "run_times": {"this_property": ["Our DFT code, r²SCAN+U single point with Bader charges (36 atoms, 120 k-points, spin-polarised): 47 s on 16 vCPUs (AMD EPYC)."]}}